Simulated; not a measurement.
{"formula": "Ba3P4", "space_group": "Fdd2", "property": "Seebeck coefficient against doping and temperature", "of": {"carriers": "holes"}, "method": {"name": "Boltzmann equation at a constant relaxation time, on HSE06's bands with spin–orbit coupling, as our own script fitted them to its levels and r²SCAN's", "program": "The DFT code and BoltzTraP2 26.3.1", "known_error": "In our tests on 16 doped crystals with gaps under 1 eV in r²SCAN, it missed 66 measured coefficients by 20 μV/K in the median, and nine in ten by under 70. Our checks add no k-points between the lines that a note describes, so a value can occasionally be off by several times what they show, above all where many bands cross near an edge, as in a supercell."}, "notes": ["Each mass is that of one parabolic band with as many holes and the same conductivity or Seebeck coefficient. Those are of the holes alone, and count the undoped crystal's own among them.", "The values without an axis are for grains of all orientations side by side.", "While one sign of carrier conducts, the coefficient depends on how the relaxation time changes with energy, and not on its length. The second set of values has scattering in proportion to the density of states, which in doped crystals missed measurements by more, nearly always falling short, and sometimes had the wrong sign.", "Doping only moves the Fermi level in the static crystal's bands, which is crude at 10²¹ per cm³. Phonon drag and polarons are left out, and whether the crystal can be so doped or so heated isn't calculated."], "caution": "Some of these results are doubtful; see the notes after them.", "values": {"net_doping_per_cm3": [1e+18, 1e+19, 1e+20, 1e+21], "seebeck_coefficient_microvolt_per_K": {"300 K": [481, 288, 133, 78], "600 K": [635, 438, 258, 124], "900 K": [606, 518, 327, 156]}, "seebeck_coefficient_with_scattering_by_density_of_states_microvolt_per_K": {"300 K": [417, 223, 55, -14], "600 K": [522, 325, 137, 10], "900 K": [483, 400, 208, 50]}, "seebeck_coefficient_by_axis_microvolt_per_K": {"a": {"300 K": [491, 300, 158, 93], "600 K": [668, 471, 289, 138], "900 K": [671, 540, 347, 164]}, "b": {"300 K": [473, 279, 112, 55], "600 K": [601, 405, 222, 103], "900 K": [530, 491, 301, 145]}, "c": {"300 K": [479, 285, 129, 68], "600 K": [625, 428, 247, 114], "900 K": [578, 508, 317, 148]}}, "conductivity_over_relaxation_time_1e18_per_ohm_m_s": {"300 K": [0.03, 0.3, 2.7, 16], "600 K": [0.021, 0.21, 1.9, 14], "900 K": [0.016, 0.15, 1.4, 11]}, "conductivity_over_relaxation_time_by_axis_1e18_per_ohm_m_s": {"a": {"300 K": [0.03, 0.29, 2.8, 24], "600 K": [0.025, 0.25, 2.4, 21], "900 K": [0.022, 0.2, 2.0, 17]}, "b": {"300 K": [0.033, 0.33, 2.8, 10], "600 K": [0.019, 0.19, 1.7, 8.9], "900 K": [0.013, 0.12, 1.1, 7.6]}, "c": {"300 K": [0.028, 0.28, 2.4, 13], "600 K": [0.019, 0.18, 1.7, 11], "900 K": [0.014, 0.12, 1.2, 9.0]}}, "undoped_seebeck_coefficient_microvolt_per_K": {"600 K": -287, "900 K": -302}, "undoped_seebeck_coefficient_with_scattering_by_density_of_states_microvolt_per_K": {"600 K": -276, "900 K": -341}, "undoped_seebeck_coefficient_by_axis_microvolt_per_K": {"a": {"600 K": -167, "900 K": -65}, "b": {"600 K": -403, "900 K": -455}, "c": {"600 K": -300, "900 K": -376}}, "undoped_conductivity_over_relaxation_time_1e18_per_ohm_m_s": {"600 K": 0.00012, "900 K": 0.0088}, "undoped_conductivity_over_relaxation_time_by_axis_1e18_per_ohm_m_s": {"a": {"600 K": 0.00013, "900 K": 0.0087}, "b": {"600 K": 0.00012, "900 K": 0.0094}, "c": {"600 K": 0.0001, "900 K": 0.0082}}, "undoped_carriers_of_each_sign_per_cm3": {"600 K": 2100000000000000.0, "900 K": 1.8e+17}, "fermi_level_below_the_valence_band_top_eV": {"300 K": [-0.08, -0.01, 0.07, 0.2], "600 K": [-0.24, -0.12, 0.01, 0.17], "900 K": [-0.43, -0.26, -0.07, 0.13]}, "conductivity_mass_in_electron_masses": {"300 K": [0.93, 0.94, 1.1, 1.8], "600 K": [1.3, 1.3, 1.5, 2.1], "900 K": [1.9, 1.9, 2.0, 2.5]}, "seebeck_mass_in_electron_masses": {"300 K": [0.91, 0.92, 1.1, 2.7], "600 K": [1.5, 1.5, 1.7, 2.3], "900 K": [1.9, 1.9, 1.9, 2.1]}, "highest_power_factor_over_relaxation_time_1e10_W_per_m_K2_s": {"300 K": 9.9, "600 K": 21, "900 K": 28}, "doping_at_that_power_factor_per_cm3": {"300 K": 7e+20, "600 K": 8e+20, "900 K": 8e+20}, "seebeck_coefficient_at_that_power_factor_microvolt_per_K": {"300 K": 88, "600 K": 139, "900 K": 169}, "with_a_coefficient_of_at_least_100_microvolt_per_K": {"highest_power_factor_over_relaxation_time_1e10_W_per_m_K2_s": {"300 K": 8.9}, "doping_at_that_power_factor_per_cm3": {"300 K": 4e+20}, "seebeck_coefficient_at_that_power_factor_microvolt_per_K": {"300 K": 100}}, "gap_of_these_bands_eV": 1.09}, "structure": {"cell": {"a": 14.838, "b": 18.179, "c": 6.19}, "sites": [["Ba", "8a", 0, 0, 0], ["Ba", "16b", 0.0055, 0.1692, 0.4922], ["P", "16b", 0.0778, 0.4968, 0.0068], ["P", "16b", 0.097, 0.1729, 0.98]], "relaxed_in": "r²SCAN+rVV10", "starting_structure": "a measured one from the Crystallography Open Database"}, "ground_state": {"method": "r²SCAN+rVV10", "program": "dft", "energy_above_hull_meV_per_atom": 0, "magnetic_order": "none"}, "notes_on_the_results": {"notes": ["The bands are r²SCAN's, corrected by a fit to HSE06's own levels at 37 k-points. Near the edges the fit misses a point that is left out of it by about 6 meV, on average.", "The bands have a gap of 1.09 eV, against a gap of 0.67 eV in r²SCAN with spin–orbit coupling.", "Within 0.3 eV of their top, the valence bands have maxima at Γ (one valley), at a point near k = (0.21, 0.99, 0.21) (4 valleys, 0.14 eV lower), at a point near k = (0, 0, 0.47) (2 valleys, 0.18 eV lower) and at a point near k = (0, 0.64, 0) (2 valleys, with one spin, 0.28 eV lower). Here k is in the reciprocal axes of the conventional cell. Valleys with a barrier of under 15 meV between them count as one. Where the coupling parts the spins, a valley that is named for a point may lie beside it. Where two bands cross, the interpolation can make the crossing look like a valley.", "The sums count the calculated bands' states within 1.2 eV of the band edges, with BoltzTraP2's limit on the Fermi function's argument (fd._FD_XMAX) set to 60. For the second set, our script finds the mean squared velocity at each energy in bins of 0.005 meV, on up to eight randomly shifted k-meshes.", "BoltzTraP2 interpolated the bands from 797 k-points that symmetry leaves distinct, and misses further points near the edges by about 1 meV. The crystal's lattice planes lie up to 9.1 Å apart, so each k-point near a band edge was put on a line of 16 across the zone, at right angles to those planes. As a check, the sums were repeated with lines of half as many, and with a Fourier series that is smoother from one line to the next, each time with other random shifts. That changes the given tables of Seebeck coefficients and conductivities by 3% or less, with a coefficient's size taken as at least 86 μV/K and at most 500.", "The undoped crystal's own electrons and holes change the coefficient by 10 μV/K or more up to 10¹⁸ per cm³ at 900 K, and the second set's often at heavier doping and lower temperature too. Those values hang on the gap, and on giving electrons and holes the same relaxation time.", "The undoped values hang on the gap, and the coefficient above all on the assumption that electrons and holes have the same relaxation time. At 600 K they hold only for a perfect crystal, since a real one's defects can outnumber so few carriers. At 300 K so few carriers cross the gap that they aren't given.", "The highest power factor is sought among the dopings of 10¹⁷ to 10²¹ per cm³ that give the coefficient the carriers' own sign, and leave the Fermi level within 0.5 eV of the gap. At 300 K its coefficient is under 100 μV/K in size, so the carriers' own conduction of heat would leave a poor thermoelectric.", "The remaining notes are on the crystal's structure and ground state.", "At its size, the gap in r²SCAN+rVV10 is typically 20 to 40% too narrow, by our tests, and can be under half the real one."]}, "run_times": {"this_property": ["r²SCAN single point, 2 runs (14 atoms): 12 s (24 k-points) and 24 s (96 k-points) on 4 vCPUs (AMD EPYC).", "r²SCAN single point with band energies (14 atoms, 75 k-points, bands at 88 k-points): 23 s on 16 vCPUs (AMD EPYC).", "r²SCAN single point with band energies (14 atoms, 75 k-points, bands at 4 k-points): 16 s on 4 vCPUs (AMD EPYC).", "r²SCAN+SOC single point with band energies, 11 runs (14 atoms, 48 k-points): from 23 s (bands at 6 k-points) to 4.6 min (bands at 124 k-points) on 16 vCPUs, summing to 22 min.", "Gaussian-process model of a hybrid's correction to the bands, 3 runs: 1 to 3 s each on 4 vCPUs (AMD EPYC), summing to 7 s.", "HSE06+SOC single point with band energies, 2 runs (14 atoms, 12 k-points, light settings): 7.5 min (bands at 13 k-points) and 8.3 min (bands at 18 k-points) on 16 vCPUs (AMD EPYC).", "BoltzTraP2, band interpolation and Boltzmann transport, 3 runs (14 atoms, 20 bands): from 23 s (421 irreducible k-points) to 25 s (797 irreducible k-points) on 4 vCPUs (AMD EPYC), summing to 72 s.", "BoltzTraP2, band interpolation and search for valleys (14 atoms, 20 bands, 183 irreducible k-points): 3 s on 4 vCPUs (AMD EPYC).", "Together these used 10 vCPU-hours."]}}